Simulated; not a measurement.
{"formula": "CdSiSb2", "space_group": "I-42d", "property": "point defect", "of": {"defect": "Si vacancy"}, "method": {"name": "r²SCAN+rVV10 supercell at one k-point, searched from several starting structures in PBEsol, corrected for its size, and set against HSE06's band edges", "program": "VASP 6.6.1, with our DFT code for the band edges and the permittivity, and pydefect 0.10.1 for the correction"}, "notes": ["Charges from +2 to −4 were calculated, in a supercell of 48 atoms whose images lie 11.6 Å apart. There, at one mean-value k-point, away from Γ, VASP relaxed 37 defect structures with PBEsol, and then, with r²SCAN+rVV10, the best at each charge that the defect held. A relaxation stops, often at its first step in the second functional, once it is predicted to gain under 4 meV more in the first or 8 meV in the second, and that gain is counted. One that runs out of steps may have up to 50 meV left. The size correction (after Kumagai and Oba) uses a static permittivity of 16.0.", "At a charge of −2 or above, the vacancy's holes can bond the anions around it in many ways. So further starting structures brought those anions together, or moved one towards the empty site. The most promising new structures, if any, were also relaxed in r²SCAN+rVV10, and count where it finds them clearly lower. A still lower one isn't ruled out.", "The remaining notes are on the crystal's structure and ground state.", "Without spin–orbit coupling, a narrow gap in r²SCAN+rVV10 of a compound of Sb, Te, Hg or Tl can be too wide as well as too narrow.", "With spin–orbit coupling a gap in r²SCAN+rVV10 is usually too narrow, so it needn't be nearer the real one than the gap without."], "caution": "Some of these results are doubtful; see the notes after them.", "structure": {"cell": {"a": 6.318, "c": 11.984}, "sites": [["Cd", "4a", 0, 0, 0], ["Si", "4b", 0, 0, 0.5], ["Sb", "8d", 0.2788, 0.25, 0.125]], "relaxed_in": "r²SCAN+rVV10", "starting_structure": "a calculated one from the Alexandria database"}, "values": {"host_band_gap_eV": 0.94, "stable_charges": [0, -2, -3], "further_charges_may_be_stable": true, "transition_levels": [{"charges": "0/-2", "above_valence_band_eV": null, "below_conduction_band_eV": null}, {"charges": "-2/-3", "above_valence_band_eV": null, "below_conduction_band_eV": null}], "formation_energy_with_fermi_level_at_valence_band_top_eV": {"+1": 1.64, "0": 1.42, "-2": null, "-3": 2.85, "-4": 3.86}, "formation_energy_with_fermi_level_in_mid_gap_eV": null, "growth_for_these_energies": {"favours_the_defect": "most", "chemical_potentials_from_elements_at_0_K_eV": {"Si": 0.0}, "in_equilibrium_with": ["the phases into which the crystal would decompose, in its place", "elemental Si"]}, "unpaired_electrons": {"0": 0, "-2": 0, "-3": 1}}, "ground_state": {"method": "r²SCAN+rVV10", "program": "our DFT code", "energy_above_hull_meV_per_atom": 79, "magnetic_order": "none"}, "notes_on_the_results": {"notes": ["Aligned by the mean electrostatic potential, HSE06's valence-band top lies 0.16 eV below r²SCAN+rVV10's, and its conduction-band bottom 0.14 eV above r²SCAN+rVV10's, whose gap is 0.64 eV with the supercell's settings. These values leave out spin–orbit coupling, which narrows the ground state's gap by 0.14 eV. Unless it is said below, a deep level stays put while those edges move, so its depth changes by that edge's shift.", "No positive state was found to be stable in the gap (though the crossing (+1/0) lies only 0.21 eV inside the valence band). It isn't clear whether one of its orbitals shifts with a band edge from r²SCAN to HSE06, which leaves its level (−2/−3) unsettled.", "At a charge of −3, with one unpaired electron and 45% of the atoms' spin on two Sb, its 4 nearest Sb (at first 2.59 Å away) move about 0.4 Å inwards. At a charge of −2, its 4 nearest Sb (at first 2.59 Å away) move about 0.4 Å inwards, and two Sb have formed a bond of 3.30 Å. At a charge of 0, one Sb atom nearby moves 2.0 Å, into the empty site, and then has 3 Sb at 2.88 Å.", "At a charge of +2 it or the atoms near it can rearrange, but the best such structure that was found misses being stable by 0.27 eV where it comes nearest: one Sb atom nearby moves 2.0 Å, into the empty site, and then has 3 Sb at 2.83 to 2.86 Å.", "These energies put the crystal 79 meV per atom above its competing phases of other formulas, so it is taken as level with them, which narrows the chemical potentials' range or fixes them.", "At a charge of 0 the defect can capture an electron from the conduction-band bottom, which frees 0.49 eV. Its luminescence isn't settled, since its level (0/−1) turns on whether one of its orbitals moves with a band edge, which is in doubt, so these numbers are only for information. The atoms then move, by 21.8 amu^½ Å in mass-weighted distance, and give 0.85 eV to phonons, which is more than that, so it gives off no light. By the forces that set off that motion, the phonons' mean energy is 6 meV, and so the Huang–Rhys factor is 151. The two states' parabolas cross 0.04 eV up, which is the classical barrier to capture without light. Any error in HSE06's gap passes into these energies. This capture is at the level (0/−1), 0.45 eV above the valence-band top and 0.49 eV below the conduction-band bottom. That isn't among the levels above, since the state at a charge of −1 misses being stable by 0.10 eV where it comes nearest. In that state, with one unpaired electron and 46% of the atoms' spin on two Sb, its 4 nearest Sb (at first 2.59 Å away) move about 0.45 Å inwards, and two Sb have formed a bond of 3.27 Å.", "The closed shell at a charge of −4 didn't come out stable, but may be, since in r²SCAN the size correction and the valence-band top's move to HSE06's come to over two thirds of its level's height.", "These numbers aren't settled, and are only for information. With the Fermi level at the valence-band top, the formation energy came out at 1.69 eV at a charge of +2, 1.88 eV at −1 and 2.12 eV at −2. Counted from the valence-band top, the runs put the level (0/−2) at 0.35 eV and the level (−2/−3) at 0.73 eV. In mid-gap the formation energy came out at 1.18 eV.", "No growth is in equilibrium with so unstable a crystal. Its own atoms' chemical potentials are on average 0.08 eV higher than those that are used, and one element's may be many times that, which would shift the formation energies, but not the levels.", "At a charge of +1, where it isn't stable, the last carriers may be the band's own, which only so small a cell holds near the defect. The size correction reaches 2.1 eV, so the energy at a charge of −4 is less sure. At a charge of 0 it has in effect become Sb on Si's site beside a vacancy of Sb. No barrier to that change was calculated, so a plain vacancy may persist, with other levels. Only the nearest neighbours are listed, so longer bonds may be left out."], "on_the_method": {"known_error": "This sort of defect wasn't checked systematically, but donors' levels deeper than 0.1 eV were 0.4 eV from measured ones on average, and anion vacancies' 0.6 eV; formation energies were 0.5 eV off for Schottky and Frenkel pairs, nearly all in halides, and a like calculation of neutral oxygen vacancies was 0.8 eV off."}}, "run_times": {"this_property": ["Our DFT code, r²SCAN single point, 2 runs (8 atoms): 6 s (36 k-points) and 9 s (200 k-points) on 4 vCPUs (AMD EPYC).", "Our DFT code, r²SCAN single point with band energies, 2 runs (8 atoms, 5×5×5 k-mesh): 9 s (bands at 3 k-points) and 19 s (bands at 61 k-points) on 4 vCPUs (AMD EPYC).", "Our DFT code, HSE06 single point with band energies (8 atoms, 75 k-points, bands at 2 k-points): 62 s on 16 vCPUs (AMD EPYC).", "Our DFT code, r²SCAN single point with band energies (8 atoms, 75 k-points, bands at 4 k-points): 15 s on 4 vCPUs (Intel Xeon).", "Our DFT code, r²SCAN DFPT Γ-point phonons, permittivity and Born charges with their ground state (8 atoms, 200 k-points, further k-points of its own for the field's response): 1.9 min on 16 vCPUs (Intel Xeon).", "pydefect, finite-size charge corrections, 37 runs: 2 to 3 s each on 4 vCPUs (AMD EPYC), summing to 88 s.", "Its runs, timed or not, include those on the perfect crystal, and any on an element, but not those behind its hull of competing phases."]}}